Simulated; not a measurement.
{"formula": "UCl4F", "space_group": "I4/m", "property": "band gap", "method": {"name": "HSE06, without phonons or spin–orbit coupling", "program": "dft", "known_error": "We have no test on such magnets, and in our tests on four magnetic dioxides of actinides HSE06 missed the measured gap by 0.3 eV on average."}, "notes": ["Whether the gap is direct is judged in the zone of the magnetic cell, which is twice as large as the crystal's primitive cell and folds its bands.", "Spin–orbit coupling, which is left out, splits a partly filled f shell, and may change this gap markedly.", "The remaining notes are on the crystal's structure and ground state.", "A partly filled 5f shell has several states in r²SCAN, and a calculation can end in one that is up to 0.1 eV per atom above the lowest, with another gap and another ranking of the magnetic orders. In our tests against measurement, r²SCAN bound uranium's fluorides and chlorides too strongly, by 0.06 to 0.24 eV per atom, and most at its highest valences.", "The ground state's moments on uranium are the spins alone, without the orbital moments that spin–orbit coupling brings. The real moments on uranium, and their order, may be quite different, or they may vanish.", "r²SCAN puts the filled 5f levels of uranium too high and the empty ones too low, so the real gap may be much wider than r²SCAN's, as it was by 1.5 to 2 eV in our tests of three dioxides.", "r²SCAN+rVV10 can choose the wrong magnetic order, or give one to a crystal that really has none."], "structure": {"cell": {"a": 8.57, "c": 4.469}, "sites": [["U", "2a", 0, 0, 0], ["Cl", "8h", 0.0776, 0.278, 0], ["F", "2b", 0, 0, 0.5]], "relaxed_in": "r²SCAN+rVV10", "starting_structure": "a calculated one from the Alexandria database"}, "values": {"band_gap_eV": 3.62, "gap_type": "indirect, but nearly direct", "least_direct_gap_eV": 3.65, "band_gap_with_spin_orbit_eV": null}, "ground_state": {"method": "r²SCAN+rVV10", "program": "dft", "energy_above_hull_meV_per_atom": 3, "band_gap_eV": 1.63, "band_gap_with_spin_orbit_eV": 1.24, "magnetic_order": "antiferromagnetic"}, "notes_on_the_results": {"notes": ["HSE06 with spin–orbit coupling isn't set up here for magnets. The change that the coupling makes in r²SCAN+rVV10 would leave a gap of 3.23 eV, but what it does to this partly filled shell there needn't hold in HSE06."]}, "run_times": {"this_property": ["HSE06 single point with band energies, 2 runs (12 atoms, 36 k-points, bands at 7 k-points, spin-polarised): 5.5 to 6.9 min each on 16 vCPUs (AMD EPYC).", "PBEsol+U single point, 2 runs (12 atoms, 12 k-points, spin-polarised): 9 to 14 s each on 4 vCPUs (Intel Xeon 6975P-C).", "PBEsol+U search for the lowest filling of the orbitals (12 atoms, 12 k-points, spin-polarised, light settings): 41 s on 4 vCPUs (Intel Xeon 6975P-C).", "Together these used 3.4 vCPU-hours."]}}